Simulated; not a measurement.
{"formula": "K2Tl3NpO6", "space_group": "C2/m", "property": "orbital make-up of the electronic states", "method": {"name": "r²SCAN, with Löwdin's projections of the states", "program": "our DFT code", "known_error": "In our tests on 61 crystals, our DFT code and VASP agreed within 0.05 eV on a centre and 1 point on a share nine times in ten, but another choice of orbitals often changes a share by 10 to 60% of itself, and typically moves a centre by 0.1 eV, or by 0.3 for an early metal's d and 0.7 for a metal's p."}, "notes": ["Our DFT code projects the states on free atoms' orbitals, made orthogonal by Löwdin's method, and our own script averages over energy, so counts and shares are approximate.", "A shell's centre is the mean energy of the middle 80% of its filled states, over all its element's atoms, and its marks are the means around their 10% and 90% points. Its count includes its share of the bonds, so a formally empty shell has one too.", "What a shell has below the lowest energy that is counted, as in the 2s bands of N, O and F, is left out, so its count can be short.", "Energies are from the valence-band top, and states are counted down to −12 eV, or −17 for K 3p and Tl 6s. A shell may have gaps between its marks, so its centre is a mean and needn't be a level. Weight in a distant band can pull a mark far out, and the centre too.", "In reality the 5f states of Np are much changed by spin–orbit coupling and by correlation, which are left out, so their figures are only a rough guide.", "The shares of the highest filled and the lowest empty state are means over any states that are degenerate with them. Those within 0.3 eV can differ, since a flatter band nearby can outweigh that state.", "The rest of the states lies in shells that aren't named, such as most elements' outer s, or in no orbital, as between the atoms. Most metals' empty p shells aren't projected on, so their neighbours' counts and shares take in part of that weight.", "The d shell of Np is wide enough to take in part of the neighbours' states, so its weight in the filled states can be too high.", "These states are calculated without spin–orbit coupling, which would split Tl 6p.", "The remaining notes are on the crystal's structure and ground state.", "Where empty 5f levels set the gap, that in r²SCAN can be far narrower than a hybrid functional's, and we haven't tested it against measurement.", "With spin–orbit coupling a gap in r²SCAN is usually too narrow, so it needn't be nearer the real one than the gap without."], "values": {"filled_shells": {"K 3p": {"electrons_per_atom": 6.0, "centre_eV": -12.58, "lower_mark_eV": -12.7, "upper_mark_eV": -12.5}, "Tl 6s": {"electrons_per_atom": 1.7, "centre_eV": -3.74, "lower_mark_eV": -5.7, "upper_mark_eV": -0.8}, "Tl 6p": {"electrons_per_atom": 0.7, "centre_eV": -2.7, "lower_mark_eV": -5.4, "upper_mark_eV": -1.0}, "Np 6d": {"electrons_per_atom": 1.8, "centre_eV": -3.85, "lower_mark_eV": -5.4, "upper_mark_eV": -2.2}, "Np 5f": {"electrons_per_atom": 3.5, "centre_eV": -2.27, "lower_mark_eV": -3.5, "upper_mark_eV": -1.0}, "O 2p": {"electrons_per_atom": 4.7, "centre_eV": -2.34, "lower_mark_eV": -4.3, "upper_mark_eV": -0.9}}, "shares_within_0.3_eV_of_the_valence_band_top_percent": {"O 2p": 59, "Tl 6s": 25, "Np 5f": 6, "Tl 6p": 5, "Np 6d": 1, "the rest": 4}, "shares_within_0.3_eV_of_the_conduction_band_bottom_percent": {"Np 5f": 99}, "shares_of_the_highest_filled_state_percent": {"O 2p": 57, "Tl 6s": 27, "Np 5f": 8, "Tl 6p": 4, "the rest": 3}, "shares_of_the_lowest_empty_state_percent": {"Np 5f": 99, "Tl 6p": 1}}, "structure": {"cell": {"a": 6.567, "b": 11.455, "c": 6.408, "beta": 107.65}, "sites": [["K", "4g", 0, 0.1684, 0], ["Tl", "2c", 0, 0, 0.5], ["Tl", "4h", 0, 0.3428, 0.5], ["Np", "2b", 0, 0.5, 0], ["O", "4i", 0.3203, 0, 0.2348], ["O", "8j", 0.1878, 0.379, 0.173]], "relaxed_in": "r²SCAN", "starting_structure": "a calculated one from the Alexandria database"}, "ground_state": {"method": "r²SCAN", "program": "our DFT code", "energy_above_hull_meV_per_atom": 59, "magnetic_order": "none"}, "notes_on_the_results": {"notes": ["The highest energy at which K 3p holds most of the states is −12.40 eV, and the next band begins 1.65 eV above that."]}, "run_times": {"this_property": ["Our DFT code, r²SCAN single point with density of states (12 atoms, 180 k-points, 900-point k-mesh for the density of states): 71 s on 16 vCPUs (Intel Xeon)."]}}